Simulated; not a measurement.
{"formula": "CsFe4HC13O13", "space_group": "Cc", "property": "electric field gradients and quadrupole couplings", "method": {"name": "r²SCAN+rVV10", "program": "dft", "known_error": "In our tests on 74 crystals, 83 quadrupole couplings of various elements lay typically 10% from the measured ones, and within 25% four times in five, though small ones can be far off."}, "notes": ["The gradients are for atoms at rest. Vzz is the tensor's principal value of largest size. A coupling is the size of eQVzz/h, for the isotope's tabulated quadrupole moment Q (Stone, IAEA, INDC(NDS)-0833, 2021). A site's number counts its element's sites in the structure's order.", "Our tests had no ²H. Where water or a CH₃, NH₃ or NH₄ group turns, a measured coupling is an average, and can be far smaller.", "The remaining notes are on the crystal's structure and ground state.", "The gap in r²SCAN+rVV10 is typically 20 to 30% too narrow, by our tests."], "caution": "Some of these results are doubtful; see the notes after them.", "values": {"sites": {"Cs": {"Vzz_1e21_V_per_m2": -6.28, "asymmetry": 0.66, "isotope": "133Cs", "quadrupole_coupling_size_MHz": 0.521, "highest_NQR_line_MHz": 0.107}, "Fe1": {"Vzz_1e21_V_per_m2": -4.65, "asymmetry": 0.16}, "Fe2": {"Vzz_1e21_V_per_m2": -11.9, "asymmetry": 0.06}, "Fe3": {"Vzz_1e21_V_per_m2": 3.4, "asymmetry": 0.77}, "Fe4": {"Vzz_1e21_V_per_m2": -4.07, "asymmetry": 0.35}, "H": {"Vzz_1e21_V_per_m2": -0.72, "asymmetry": 0.65, "isotope": "2H", "quadrupole_coupling_size_MHz": 0.049, "highest_NQR_line_MHz": 0.045}, "C1": {"Vzz_1e21_V_per_m2": -6.45, "asymmetry": 0.05}, "C2": {"Vzz_1e21_V_per_m2": 2.6, "asymmetry": 0.93}, "C3": {"Vzz_1e21_V_per_m2": -6.39, "asymmetry": 0.05}, "C4": {"Vzz_1e21_V_per_m2": -5.87, "asymmetry": 0.15}, "C5": {"Vzz_1e21_V_per_m2": -6.63, "asymmetry": 0.03}, "C6": {"Vzz_1e21_V_per_m2": -6.37, "asymmetry": 0.04}, "C7": {"Vzz_1e21_V_per_m2": -6.45, "asymmetry": 0.08}, "C8": {"Vzz_1e21_V_per_m2": -6.68, "asymmetry": 0.09}, "C9": {"Vzz_1e21_V_per_m2": -6.55, "asymmetry": 0.05}, "C10": {"Vzz_1e21_V_per_m2": -6.55, "asymmetry": 0.08}, "C11": {"Vzz_1e21_V_per_m2": -6.75, "asymmetry": 0.03}, "C12": {"Vzz_1e21_V_per_m2": -6.57, "asymmetry": 0.09}, "C13": {"Vzz_1e21_V_per_m2": -6.59, "asymmetry": 0.04}, "O1": {"Vzz_1e21_V_per_m2": -0.83, "asymmetry": 0.49, "Vzz_axis": "at 84° to its shortest bond (to C)", "isotope": "17O", "quadrupole_coupling_size_MHz": 0.512, "highest_NQR_line_MHz": 0.147}, "O2": {"Vzz_1e21_V_per_m2": -1.25, "asymmetry": 0.87, "Vzz_axis": "towards a neighbouring C", "isotope": "17O", "quadrupole_coupling_size_MHz": 0.776, "highest_NQR_line_MHz": 0.21}, "O3": {"Vzz_1e21_V_per_m2": -1.12, "asymmetry": 0.39, "Vzz_axis": "at 84° to its shortest bond (to C)", "isotope": "17O", "quadrupole_coupling_size_MHz": 0.695, "highest_NQR_line_MHz": 0.203}, "O4": {"Vzz_1e21_V_per_m2": -1.76, "asymmetry": 0.5, "Vzz_axis": "at 84° to its shortest bond (to C)", "isotope": "17O", "quadrupole_coupling_size_MHz": 1.09, "highest_NQR_line_MHz": 0.313}, "O5": {"Vzz_1e21_V_per_m2": 1.63, "asymmetry": 0.8, "Vzz_axis": "at 88° to its shortest bond (to C)", "isotope": "17O", "quadrupole_coupling_size_MHz": 1.01, "highest_NQR_line_MHz": 0.276}, "O6": {"Vzz_1e21_V_per_m2": 0.72, "asymmetry": 0.72, "Vzz_axis": "at 81° to its shortest bond (to C)", "isotope": "17O", "quadrupole_coupling_size_MHz": 0.447, "highest_NQR_line_MHz": 0.124}, "O7": {"Vzz_1e21_V_per_m2": 0.71, "asymmetry": 0.35, "Vzz_axis": "at 73° to its shortest bond (to C)", "isotope": "17O", "quadrupole_coupling_size_MHz": 0.441, "highest_NQR_line_MHz": 0.129}, "O8": {"Vzz_1e21_V_per_m2": -3.75, "asymmetry": 0.13, "Vzz_axis": "at 84° to its shortest bond (to C)", "isotope": "17O", "quadrupole_coupling_size_MHz": 2.32, "highest_NQR_line_MHz": 0.693}, "O9": {"Vzz_1e21_V_per_m2": 1.2, "asymmetry": 0.8, "Vzz_axis": "at 87° to its shortest bond (to C)", "isotope": "17O", "quadrupole_coupling_size_MHz": 0.742, "highest_NQR_line_MHz": 0.203}, "O10": {"Vzz_1e21_V_per_m2": -0.67, "asymmetry": 0.99, "isotope": "17O", "quadrupole_coupling_size_MHz": 0.414, "highest_NQR_line_MHz": 0.11}, "O11": {"Vzz_1e21_V_per_m2": 1.07, "asymmetry": 0.49, "Vzz_axis": "at 86° to its shortest bond (to C)", "isotope": "17O", "quadrupole_coupling_size_MHz": 0.66, "highest_NQR_line_MHz": 0.19}, "O12": {"Vzz_1e21_V_per_m2": -1.22, "asymmetry": 0.18, "Vzz_axis": "towards a neighbouring C", "isotope": "17O", "quadrupole_coupling_size_MHz": 0.756, "highest_NQR_line_MHz": 0.225}, "O13": {"Vzz_1e21_V_per_m2": -8.32, "asymmetry": 0.37, "Vzz_axis": "at 89° to its shortest bond (to C)", "isotope": "17O", "quadrupole_coupling_size_MHz": 5.15, "highest_NQR_line_MHz": 1.51}}}, "structure": {"cell": {"a": 9.373, "b": 13.875, "c": 14.816, "beta": 92.89}, "sites": [["Cs", "4a", 0.0005, 0.0473, 0.0022], ["Fe", "4a", 0.0158, 0.3293, 0.6935], ["Fe", "4a", 0.2092, 0.2874, 0.8182], ["Fe", "4a", 0.3033, 0.2523, 0.2715], ["Fe", "4a", 0.4702, 0.1267, 0.3599], ["H", "4a", 0.4915, 0.0762, 0.2612], ["C", "4a", 0.0051, 0.2303, 0.6209], ["C", "4a", 0.0246, 0.2398, 0.8047], ["C", "4a", 0.105, 0.4504, 0.9034], ["C", "4a", 0.1895, 0.3666, 0.6713], ["C", "4a", 0.1792, 0.2709, 0.356], ["C", "4a", 0.2141, 0.1556, 0.2205], ["C", "4a", 0.2357, 0.2398, 0.926], ["C", "4a", 0.2321, 0.3361, 0.1908], ["C", "4a", 0.3037, 0.1965, 0.7643], ["C", "4a", 0.3316, 0.0429, 0.3652], ["C", "4a", 0.348, 0.3755, 0.8243], ["C", "4a", 0.4369, 0.0862, 0.1178], ["C", "4a", 0.432, 0.1848, 0.4611], ["O", "4a", 0.0023, 0.1653, 0.5724], ["O", "4a", 0.0916, 0.2799, 0.4069], ["O", "4a", 0.1469, 0.0944, 0.1869], ["O", "4a", 0.1806, 0.493, 0.4374], ["O", "4a", 0.1833, 0.3892, 0.1385], ["O", "4a", 0.2436, 0.014, 0.8723], ["O", "4a", 0.2458, 0.2079, 0.9979], ["O", "4a", 0.2869, 0.3962, 0.6343], ["O", "4a", 0.3674, 0.1378, 0.7295], ["O", "4a", 0.3909, 0.0291, 0.0683], ["O", "4a", 0.4073, 0.2228, 0.5276], ["O", "4a", 0.444, 0.4272, 0.8308], ["O", "4a", 0.4617, 0.3384, 0.3179]], "relaxed_in": "r²SCAN+rVV10", "starting_structure": "a measured one from the Crystallography Open Database"}, "ground_state": {"method": "r²SCAN+rVV10", "program": "dft", "energy_above_hull_meV_per_atom": 389, "magnetic_order": "none"}, "notes_on_the_results": {"notes": ["By Löwdin's projections, O13's p orbital along the axis of Vzz holds 1.67 electrons, and the two across it 1.51 each on average; O4's p orbital along the axis of Vzz holds 1.54 electrons, and the two across it 1.52 each on average; O8's p orbital along the axis of Vzz holds 1.58 electrons, and the two across it 1.51 each on average. These counts move charge from anions to cations, so they compare only between sites with like neighbours, and to about 0.03 electron. In our tests an imbalance of under 0.2 electron followed the gradient poorly.", "Where the asymmetry is near 1, Vzz's sign and axis say little.", "The remaining notes are on the crystal's structure and ground state.", "Its volume ends 6% smaller than in the measured structure from which it began."]}, "run_times": {"this_property": ["r²SCAN+rVV10 single point with electric field gradients (64 atoms, 48 k-points): 2.4 min on 16 vCPUs (AMD EPYC).", "r²SCAN+rVV10 single point (64 atoms, 48 k-points): 2.5 min on 16 vCPUs (AMD EPYC).", "Together these used 78 vCPU-minutes."]}}